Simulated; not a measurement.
{"material": "amorphous SiO₂/largely crystalline HfO₂ with an oxide layer of 75% Ga and 25% Nd", "family": "dipole layers between amorphous silica and largely crystalline hafnia", "design": {"dopant": "Ga", "codopant": "Nd", "share": 25}, "added_cations_1e14_per_cm2": {"Ga": 5.44, "Nd": 1.81}, "method": "Learned potentials made this structure. NEP89 quenched the two films, and PET-MAD relaxed them, and then, with every mass set to 25 u, melted the middle of the stack at 5000 K, held it at 3200 K for 4.5 ps, cooled it to 1400 K in 9 ps and then to 100 K, and relaxed it. r²SCAN in our DFT code at 500 eV (PAW, Γ point, dipole correction) then relaxed it for up to 12 steps, towards 0.12 eV/Å. Atoms tagged 0 stayed where the potentials put them, and those tagged 2 moved as one body. The undoped stacks' and crystalline oxides' values were calculated beforehand in our DFT code, with the same PAW files. A threshold shift is the vacuum step of a blank, which is the same stack with a layer of HfO₂, less this stack's. The learned potential is poor for open 4f shells, so it melted La in place of Nd, and only the DFT relaxation tells the two apart. There Nd is trivalent, with its 4f electrons held in the core, so their levels are left out of the gap.", "check_against_measurements": "This method missed its check: for six elements, differences between mean shifts were 0.32 V off, where 0.25 was allowed and predicting no change gives 0.44. That supports a large change's direction, and not its size. The other quantities are unchecked. No measured shift was compared for Ga. No measured shift was compared for Nd.", "limits": "There is no silicon channel, gate metal or fixed charge, and the layer was put at the interface by hand. The potentials have no explicit long-range electrostatics. PET-MAD's energies favour large dipoles more than r²SCAN's do, so it probably exaggerates differences between layers. The slab's free faces can set its gap. The melt's height is fixed by an assumed volume for each oxide, which the added thickness mostly repeats.", "note": "This is one small glass. Its step scatters from glass to glass by 0.6 to 1.2 V, depending on the layer, so only the mean of many is a prediction. A state's shares are as our DFT code divides it among the atoms, and another division would give other shares.", "caution": "Some of these results are doubtful; see the notes after them.", "zero_of_the_shifts": "The blank only adds HfO₂ to HfO₂, which should shift nothing, yet its vacuum step lies 0.26 ± 0.05 V from that of the stack with no layer, for an unknown cause. So the zero of these shifts is unsure by about that much, and those from the blank were mostly more negative than the measured ones. This layer's mean shift is negative from the blank and positive from the stack with no layer, so the calculation doesn't show which way it moves a threshold.", "threshold_shift_of_all_cells_V": {"mean": -0.177, "standard_error": 0.075, "cells": 128, "mean_from_the_stack_with_no_layer": 0.088}, "r2SCAN": {"vacuum_step_hafnia_less_silica_eV": 0.972, "slab_gap_eV": 0.293, "highest_filled_state_shares": {"O": 0.95, "Si": 0.0, "Hf": 0.05, "Ga": 0.0, "Nd": 0.0}, "lowest_empty_state_shares": {"O": 0.4, "Si": 0.6, "Hf": 0.0, "Ga": 0.0, "Nd": 0.0}, "threshold_shift_V": -2.521, "largest_force_left_eV_per_angstrom": 0.072, "dopants": {"Ga": {"effective_coordination_number": 3.96, "oxygen_bond_angstrom": 1.856, "share_of_its_oxygens_on_Si": 0.4, "share_of_its_oxygens_on_Hf": 0.55}, "Nd": {"effective_coordination_number": 5.64, "oxygen_bond_angstrom": 2.409, "share_of_its_oxygens_on_Si": 0.5, "share_of_its_oxygens_on_Hf": 0.5}}, "Si_O_Si_bridges": 40, "oxygens_on_one_Si": 15, "O_O_bonds": 0}, "structure_from_the_learned_potentials": {"cell_angstrom": [10.5, 10.5, 29.0], "elements": "O O Si O O O O O O O Si O O O Si Si O O Si Si O O Si Si O O Si O Si Si O Si Si Si Si Si O Si Si O Si O Si O O O O O Si O O O O O O Si O O O O O O O Si O O Si O O O O O Hf O O Hf O O O O O Hf Hf Hf O Hf O O O O Hf O O O Hf O O Hf Hf O O O O O O O Hf O O O Hf Hf Hf O O O O O O O O Hf O O O Hf Hf Hf O Hf O Hf O O Hf O O O O Hf Hf Hf O O Ga O O Ga Nd O O O O Ga O O O Ga O Ga Nd O Ga O", "tags": "01011101001011010000100101111100011100000000010100001111011111011111100021121221221111222221221111221121121221112112212122112112122221121122122111111111111111111111", "positions_angstrom": [[8.918, 8.432, 8.441], [3.162, 10.229, 14.904], [9.775, 1.052, 7.208], [7.921, 10.095, 10.092], [9.966, 8.679, 10.936], [5.743, 0.304, 11.354], [4.837, 8.443, 8.039], [9.871, 4.198, 17.552], [6.283, 1.078, 8.655], [0.777, 1.049, 6.62], [7.488, 7.251, 12.268], [5.702, 6.305, 5.611], [1.998, 3.168, 12.641], [4.969, 6.342, 9.999], [7.134, 6.383, 6.483], [1.584, 1.504, 12.655], [3.78, 4.45, 5.356], [2.109, 9.531, 5.496], [1.842, 8.138, 6.337], [5.511, 2.351, 8.01], [7.243, 8.664, 12.982], [2.535, 3.349, 7.31], [4.111, 5.93, 6.007], [8.07, 3.559, 10.425], [6.579, 3.515, 7.787], [0.786, 6.359, 11.03], [10.492, 1.954, 10.157], [4.371, 2.784, 13.718], [0.832, 7.919, 11.401], [8.636, 8.652, 10.018], [4.159, 5.885, 7.631], [8.142, 3.76, 7.509], [2.794, 3.078, 8.879], [3.558, 6.046, 15.479], [3.441, 3.91, 13.121], [9.56, 4.367, 15.97], [8.94, 2.442, 6.908], [2.239, 0.499, 6.194], [9.228, 8.556, 6.851], [8.087, 7.658, 6.081], [5.133, 6.892, 8.474], [8.111, 5.044, 6.484], [3.501, 2.99, 6.045], [4.367, 2.756, 9.078], [4.866, 2.257, 6.535], [0.466, 1.165, 11.468], [2.849, 6.98, 5.688], [6.862, 4.539, 10.891], [3.508, 9.333, 8.369], [3.264, 0.193, 7.475], [6.653, 6.576, 8.025], [2.259, 8.384, 7.906], [7.653, 7.523, 10.636], [2.97, 5.076, 14.225], [3.54, 4.222, 18.124], [3.216, 9.819, 11.284], [0.204, 7.961, 6.394], [4.224, 4.603, 11.837], [7.45, 2.107, 10.602], [6.061, 6.427, 12.417], [4.597, 1.953, 16.424], [1.179, 1.0, 14.098], [8.663, 4.085, 9.02], [6.776, 0.697, 10.204], [3.844, 9.982, 9.799], [9.644, 3.193, 10.943], [5.524, 5.449, 11.269], [1.495, 2.676, 9.648], [9.72, 2.944, 15.215], [9.102, 10.183, 6.599], [2.8, 1.732, 5.263], [9.939, 0.973, 8.828], [10.346, 7.99, 23.31], [3.184, 1.266, 19.128], [8.155, 2.859, 19.381], [6.846, 2.742, 23.313], [1.216, 2.905, 19.618], [1.599, 4.035, 23.685], [3.346, 1.267, 21.923], [6.509, 4.224, 17.546], [10.344, 9.241, 21.727], [3.346, 2.741, 23.311], [6.716, 8.357, 19.706], [0.067, 8.402, 19.689], [0.218, 6.501, 18.679], [0.45, 7.014, 16.75], [8.596, 1.596, 23.737], [3.346, 6.518, 21.925], [6.847, 6.517, 21.925], [8.594, 9.285, 23.685], [8.596, 5.405, 22.212], [6.842, 6.532, 18.61], [10.347, 6.519, 21.921], [1.595, 1.594, 23.735], [1.322, 10.304, 15.942], [8.125, 4.95, 15.557], [10.376, 9.009, 17.758], [10.414, 4.519, 19.448], [3.346, 7.991, 23.312], [5.096, 1.595, 23.736], [1.3, 10.271, 20.006], [8.639, 8.053, 19.852], [10.345, 1.268, 21.924], [8.726, 6.368, 12.782], [4.969, 5.394, 15.96], [5.097, 6.845, 23.737], [7.027, 6.176, 16.642], [6.845, 9.24, 21.728], [10.345, 3.992, 21.73], [3.886, 7.513, 14.868], [6.852, 4.414, 19.517], [8.452, 9.205, 16.8], [6.847, 7.99, 23.312], [2.143, 7.869, 19.618], [8.949, 7.222, 16.618], [5.092, 4.036, 23.685], [8.592, 4.037, 23.687], [1.866, 5.239, 20.096], [6.846, 1.268, 21.925], [8.426, 0.178, 20.158], [8.598, 6.844, 23.737], [5.096, 0.154, 22.212], [6.874, 9.541, 18.136], [8.045, 0.949, 17.281], [3.346, 3.991, 21.727], [3.516, 3.125, 19.779], [7.149, 1.203, 19.157], [1.595, 0.155, 22.21], [4.876, 5.321, 20.089], [5.096, 5.405, 22.213], [5.095, 9.285, 23.685], [8.594, 0.156, 22.212], [6.846, 3.99, 21.729], [5.26, 10.263, 20.07], [3.334, 9.613, 19.466], [1.594, 9.285, 23.683], [1.225, 7.864, 13.001], [8.65, 5.24, 20.162], [3.346, 9.239, 21.728], [10.346, 2.741, 23.313], [3.3, 6.271, 19.013], [1.595, 5.405, 22.213], [1.595, 6.845, 23.737], [1.293, 8.365, 15.483], [5.818, 9.741, 12.856], [9.647, 10.297, 15.57], [2.622, 6.308, 16.84], [2.66, 8.552, 13.965], [0.138, 5.322, 12.932], [4.574, 7.975, 18.863], [6.738, 8.093, 16.001], [4.007, 9.003, 12.472], [0.192, 5.454, 15.405], [4.396, 1.308, 14.735], [2.736, 9.782, 17.496], [5.723, 0.088, 14.462], [1.961, 8.92, 10.815], [9.453, 1.539, 16.312], [5.5, 2.671, 19.598], [1.304, 1.269, 18.889], [4.88, 9.324, 16.471], [0.64, 1.284, 17.202], [4.888, 3.662, 16.942], [2.876, 0.753, 11.966]]}, "structure_after_r2SCAN": {"cell_angstrom": [10.5, 10.5, 29.0], "elements": "O O Si O O O O O O O Si O O O Si Si O O Si Si O O Si Si O O Si O Si Si O Si Si Si Si Si O Si Si O Si O Si O O O O O Si O O O O O O Si O O O O O O O Si O O Si O O O O O Hf O O Hf O O O O O Hf Hf Hf O Hf O O O O Hf O O O Hf O O Hf Hf O O O O O O O Hf O O O Hf Hf Hf O O O O O O O O Hf O O O Hf Hf Hf O Hf O Hf O O Hf O O O O Hf Hf Hf O O Ga O O Ga Nd O O O O Ga O O O Ga O Ga Nd O Ga O", "tags": "01011101001011010000100101111100011100000000010100001111011111011111100021121221221111222221221111221121121221112112212122112112122221121122122111111111111111111111", "positions_angstrom": [[8.918, 8.432, 8.441], [3.153, 9.988, 14.65], [9.775, 1.052, 7.208], [7.93, 10.02, 10.082], [10.013, 8.566, 10.877], [5.794, 0.279, 11.342], [4.837, 8.443, 8.039], [9.877, 4.068, 17.166], [6.283, 1.078, 8.655], [0.777, 1.049, 6.62], [7.565, 7.084, 12.17], [5.702, 6.305, 5.611], [1.971, 3.067, 12.46], [4.969, 6.317, 9.984], [7.134, 6.383, 6.483], [1.573, 1.401, 12.569], [3.78, 4.45, 5.356], [2.109, 9.531, 5.496], [1.842, 8.138, 6.337], [5.511, 2.351, 8.01], [7.36, 8.524, 12.851], [2.535, 3.349, 7.31], [4.111, 5.93, 6.007], [8.102, 3.527, 10.427], [6.579, 3.515, 7.787], [0.854, 6.253, 10.635], [10.492, 1.946, 10.14], [4.316, 2.589, 13.543], [0.912, 7.764, 11.151], [8.652, 8.582, 10.019], [4.159, 5.885, 7.631], [8.142, 3.76, 7.509], [2.794, 3.078, 8.879], [3.571, 5.84, 15.267], [3.428, 3.752, 12.968], [9.534, 4.151, 15.583], [8.94, 2.442, 6.908], [2.239, 0.499, 6.194], [9.228, 8.556, 6.851], [8.087, 7.658, 6.081], [5.133, 6.892, 8.474], [8.111, 5.044, 6.484], [3.501, 2.99, 6.045], [4.367, 2.756, 9.078], [4.866, 2.257, 6.535], [0.445, 1.081, 11.392], [2.849, 6.98, 5.688], [6.813, 4.42, 10.813], [3.508, 9.333, 8.369], [3.264, 0.193, 7.475], [6.653, 6.576, 8.025], [2.259, 8.384, 7.906], [7.672, 7.412, 10.54], [2.919, 4.928, 14.011], [3.54, 3.99, 17.782], [3.245, 9.733, 11.212], [0.204, 7.961, 6.394], [4.214, 4.49, 11.706], [7.599, 2.026, 10.559], [6.115, 6.301, 12.369], [4.611, 1.678, 16.208], [1.197, 0.913, 14.008], [8.663, 4.085, 9.02], [6.821, 0.658, 10.192], [3.893, 10.016, 9.758], [9.7, 3.219, 10.934], [5.519, 5.367, 11.219], [1.479, 2.702, 9.618], [9.695, 2.716, 14.865], [9.102, 10.183, 6.599], [2.8, 1.732, 5.263], [9.939, 0.973, 8.828], [10.324, 7.742, 22.961], [3.141, 1.034, 18.812], [8.15, 2.632, 19.025], [6.824, 2.494, 22.963], [1.189, 2.702, 19.248], [1.577, 3.788, 23.335], [3.324, 1.019, 21.574], [6.557, 3.972, 17.202], [10.322, 8.994, 21.377], [3.324, 2.493, 22.961], [6.682, 8.142, 19.358], [0.052, 8.191, 19.35], [0.202, 6.295, 18.369], [0.407, 6.755, 16.437], [8.574, 1.349, 23.388], [3.324, 6.27, 21.576], [6.825, 6.269, 21.575], [8.572, 9.038, 23.335], [8.574, 5.157, 21.863], [6.794, 6.299, 18.282], [10.325, 6.272, 21.572], [1.573, 1.347, 23.386], [1.298, 10.033, 15.73], [8.098, 4.73, 15.176], [10.42, 8.778, 17.384], [10.39, 4.303, 19.097], [3.324, 7.743, 22.963], [5.074, 1.347, 23.387], [1.264, 10.046, 19.666], [8.61, 7.863, 19.394], [10.324, 1.02, 21.575], [8.808, 6.157, 12.55], [4.967, 5.134, 15.668], [5.075, 6.597, 23.387], [7.032, 5.948, 16.317], [6.823, 8.993, 21.379], [10.323, 3.744, 21.381], [3.944, 7.307, 14.682], [6.843, 4.189, 19.183], [8.424, 8.98, 16.491], [6.825, 7.742, 22.962], [2.126, 7.649, 19.311], [8.924, 6.987, 16.304], [5.07, 3.788, 23.336], [8.571, 3.789, 23.337], [1.855, 5.0, 19.744], [6.824, 1.02, 21.576], [8.393, -0.066, 19.798], [8.576, 6.597, 23.388], [5.074, -0.093, 21.862], [6.799, 9.338, 17.771], [8.054, 0.7, 16.941], [3.324, 3.743, 21.378], [3.487, 2.895, 19.437], [7.133, 0.982, 18.806], [1.573, -0.092, 21.86], [4.855, 5.093, 19.748], [5.074, 5.158, 21.863], [5.073, 9.037, 23.336], [8.573, -0.092, 21.862], [6.824, 3.742, 21.38], [5.237, 10.017, 19.724], [3.309, 9.385, 19.151], [1.572, 9.038, 23.334], [1.371, 7.528, 12.713], [8.633, 5.02, 19.808], [3.324, 8.992, 21.378], [10.324, 2.493, 22.963], [3.282, 6.05, 18.706], [1.573, 5.158, 21.863], [1.573, 6.597, 23.388], [1.28, 8.1, 15.162], [5.894, 9.559, 12.734], [9.62, 10.034, 15.23], [2.597, 6.089, 16.576], [2.689, 8.306, 13.786], [0.296, 5.218, 12.64], [4.544, 7.765, 18.467], [6.71, 7.85, 15.678], [4.075, 8.847, 12.296], [0.169, 5.243, 15.006], [4.353, 1.072, 14.527], [2.716, 9.545, 17.19], [5.73, -0.117, 14.325], [2.001, 8.86, 10.647], [9.439, 1.292, 15.936], [5.477, 2.443, 19.228], [1.264, 1.053, 18.572], [4.892, 9.098, 16.228], [0.585, 1.056, 16.893], [4.921, 3.396, 16.674], [2.864, 0.645, 11.899]]}, "notes_on_the_results": {"known_limit": "Where our DFT code holds a lanthanide's 4f shell in the core, it uses pslibrary's PAW files with an added f projector. That projector was set by agreement with VASP, so a repeat in VASP isn't wholly independent. "}, "run_times": ["melt and quench of 2 cells with the learned potential PET-MAD, 64 runs (164 atoms): 2,640 to 5,559 s each on 4 vCPUs (AMD EPYC, Intel Xeon).", "r²SCAN relaxation in our DFT code, 128 runs (164 atoms): 117 to 1,167 s each on 16 vCPUs (AMD EPYC, Intel Xeon).", "HSE06 single point in our DFT code, 4 runs (164 atoms): 481 to 775 s each on 16 vCPUs (AMD EPYC, Intel Xeon)."]}